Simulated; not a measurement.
{"formula": "Mg2Ni2Ga", "space_group": "Immm", "property": "optical response and colour of a metal", "method": {"name": "r²SCAN", "program": "dft", "known_error": "In our tests on 21 metals, its reflectance near 633 nm missed the measured one by 4 percentage points in the median, but by 19 to 28 in copper, TiN and AuAl₂, and in an earlier test by 38 in VN."}, "notes": ["The spectrum is that of independent particles, without local fields or spin–orbit coupling. The free electrons' damping isn't calculated, but taken as 0.1 eV. The transitions between bands are smeared by 0.1 eV, and their lifetimes, which would smooth peaks and dips, are left out.", "A reflectance is a flat surface's at normal incidence, and the colour is that of its mirror reflection in daylight. They and ε are means over polarisations. The film is free-standing and has that mean ε, and the sunlight is AM1.5G. The sphere is far smaller than the wavelength, and a value for a range is a mean over photon energy. The dip is the lowest clear local minimum from 390 to 750 nm, and its place is only rough.", "The lowest plasmon is taken as the first energy at which ε₁ rises through zero with an ε₂ under 2, or under 5 if that zero is sharp. The strongest peak of energy loss can lie far higher. Over 8 eV ε₁ often grazes zero, so the plasmon can be many eV wide, and another zero could have counted. Its energy hasn't been tested against measurement."], "values": {"unscreened_plasma_energy_of_free_electrons_eV": 6.01, "least_unscreened_plasma_energy_over_polarisations_eV": 4.61, "polarisation_of_plasmon_and_onset": "along a", "lowest_plasmon_eV": 14.39, "interband_onset_eV": null, "reflectance_percent": {"450 nm": 50, "550 nm": 57, "633 nm": 56, "650 nm": 56}, "permittivity_at_633_nm": {"ε1": -2.6, "ε2": 16}, "dip_in_reflectance": {"wavelength_nm": 400, "reflectance_percent": 44}, "interband_ε2": {"0.5 eV": 50, "0.75 eV": 18, "1 eV": 12, "1.25 eV": 13, "1.5 eV": 12, "2 eV": 16, "3 eV": 11, "5 eV": 5.5}, "plasmonic_quality_−ε1/ε2_at_633_nm": 0.16, "colour_CIELAB": {"L*": 80, "a*": -1, "b*": 6, "C*": 6}, "sunlight_absorbed_by_an_opaque_piece_percent": 37, "daylight_through_a_10_nm_film_percent": 31, "width_of_hyperbolic_range_eV": 0.0, "absorption_of_a_small_sphere_in_water_um2_per_um3": {"400 to 700 nm": 19, "700 to 1350 nm": 6.7}, "mean_interband_ε2_from_800_to_2500_nm": 17}, "structure": {"cell": {"a": 3.844, "b": 5.081, "c": 7.724}, "sites": [["Mg", "4i", 0, 0, 0.3033], ["Ni", "4g", 0, 0.2646, 0], ["Ga", "2b", 0, 0.5, 0.5]], "relaxed_in": "r²SCAN", "starting_structure": "a guess, made by putting other elements into a known structure and scaling its cell"}, "ground_state": {"method": "r²SCAN", "program": "dft", "energy_above_hull_meV_per_atom": 49, "magnetic_order": "none"}, "notes_on_the_results": {"notes": ["The free electrons' plasma energy is 6.01 eV (7.6 along a, 4.6 along b and 5.4 along c). The plasmon is given for light polarised along a, where the crystal conducts best. That polarisation's ε₁ first rises through zero at 3.14 eV, but with an ε₂ of 8.5 that is too damped to count as a plasmon. The lowest zero that is sharp, or has little loss, is the plasmon at 14.39 eV.", "Up to 8 eV, the mean ε₂ of the transitions between bands has local peaks of 16 at 2.0 eV and 15 at 3.4 eV. For light polarised along a, the ε₂ of the transitions between bands is already over 1 at 0.3 eV, the lowest energy that is looked at, so no onset is given. A clear window, in which it stays under 1 just above the plasmon, is looked for only where the plasmon lies under 5 eV.", "At 633 nm, by axis, ε is −12 + 13i along a, 1.9 + 15i along b and 2.4 + 20i along c. Depending on the polarisation, it reflects 70% along a, 47% along b and 52% along c, a contrast of 22 points by the unrounded values.", "Between 0.5 and 5 eV, a small sphere of it in water absorbs with its most prominent peak at 3.00 eV, where its cross-section for each volume is 30 μm² per μm³ and ε is −2.4 + 7.4i for the polarisation that absorbs most. By 5 eV that cross-section has risen further, to 97. The sphere's plasmon needs ε₁ near −3.5 and a small ε₂.", "From 1.43 eV to 3.31 eV, ε₁ is negative for one polarisation and positive for another. But to count as hyperbolic it has to be larger in size than ε₂ in both, and no such range is 0.05 eV wide. Within that stretch it comes nearest at 1.68 eV, where ε is −18 + 12i along a, 1.2 + 16i along b and 4.9 + 15i along c."]}, "run_times": {"this_property": ["r²SCAN single point with independent-particle optics (5 atoms, 864 k-points, 432-point k-mesh for the optics, 70 bands, k·p interpolation between the k-points): 69 s on 4 vCPUs (Intel Xeon)."]}}